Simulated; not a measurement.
{"formula": "TiVMoGa", "space_group": "F-43m", "property": "plasma frequency and Fermi velocity", "method": {"name": "r²SCAN", "program": "The DFT code and BoltzTraP2 26.3.1", "known_error": "In our tests on 28 metals, its plasma frequencies missed the measured ones by 13% in the median and were mostly too high, most of all in the magnets Fe and FeSn, at 1.7 and 2.6 times the measured."}, "notes": ["BoltzTraP2 interpolated the bands from 120 irreducible k-points. The sums over the Fermi surface are at 300 K, without spin–orbit coupling. The plasma frequency is Drude's, unscreened. All electrons are taken to have one mean free path λ, which isn't calculated. Correlations that make electrons heavier are left out.", "These are the figures of the magnetic order that is given, and can change much with that order.", "The remaining notes are on the crystal's structure and ground state.", "r²SCAN can give a metal moments that are too large, or that the real one lacks, and can choose the wrong order."], "values": {"plasma_frequency_eV": 2.84, "rms_fermi_velocity_1e5_m_per_s": 3.34, "resistivity_times_mean_free_path_1e-16_ohm_m2": 21.4, "spin_polarisation_of_current_percent": 2}, "structure": {"cell": {"a": 6.194}, "sites": [["Ti", "4a", 0, 0, 0], ["V", "4b", 0.5, 0.5, 0.5], ["Mo", "4c", 0.25, 0.25, 0.25], ["Ga", "4d", 0.75, 0.75, 0.75]], "relaxed_in": "r²SCAN", "starting_structure": "a calculated one from the Alexandria database"}, "ground_state": {"method": "r²SCAN", "program": "dft", "energy_above_hull_meV_per_atom": 62, "magnetic_order": "ferrimagnetic"}, "notes_on_the_results": {"notes": ["The mean plasma frequency is 2.02 eV for the majority spin and 1.99 eV for the minority spin, which add in squares. In these sums the two spins have 0.18 and 0.23 states per eV and atom, with root-mean-square velocities of 3.60 and 3.12 × 10⁵ m/s. With one relaxation time, the current's spin polarisation is 2%, in favour of the majority spin."]}, "run_times": {"this_property": ["r²SCAN single point with band energies, 3 runs (4 atoms, 15×15×15 k-mesh, spin-polarised): from 24 s (bands at 56 k-points) to 32 s (bands at 320 k-points) on 4 vCPUs (AMD EPYC), summing to 84 s.", "BoltzTraP2, band interpolation and Boltzmann transport, 2 runs (4 atoms, 7 bands): 5 s (56 irreducible k-points) and 5 s (120 irreducible k-points) on 4 vCPUs (Intel Xeon).", "Together these used 6.3 vCPU-minutes."]}}